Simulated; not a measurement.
{"formula": "SiAsS", "space_group": "P-1", "property": "lattice thermal conductivity", "of": {"temperature_K": 300}, "method": {"name": "the phonons' Boltzmann equation with three-phonon, four-phonon and isotope scattering, and wave-like tunnelling between branches, on forces from r²SCAN+rVV10", "program": "The DFT code, phono3py 4.13 and FourPhonon 1.3, with our own scripts for the force constants", "known_error": "In our test of r²SCAN+rVV10 near 300 K on 14 crystals of layers or chains, and none of molecules, it was typically a factor of 1.4 from the measured value, and mostly too high."}, "notes": ["The crystal is taken as perfectly ordered, and any mixing of its elements on one kind of site, as in a solid solution, would usually lower the conductivity, and greatly if their masses differ widely.", "The conductivity is a mean over directions, for the perfect lattice as it is at 0 K, whether or not that survives to this temperature.", "The force constants were fitted to the forces in 244 randomly displaced supercells, with Born charges found by perturbation theory with r²SCAN.", "Across weak bonds the value is the least sure: in three layered crystals, other random supercells moved it by 11 to 24%, and the ratio of the best direction to the worst by up to 37%.", "The strongest bonds set the cubic forces' share, which says little of a loosely held atom.", "The carriers' medians are weighted by the heat that each mode carries, and that of the free path needn't be the product of the other two. These medians follow whichever modes still carry the heat, so more scattering can raise them.", "The carriers' speed along a direction is only its part that way, and the figures that name no direction are of the mean.", "Branches are counted from the lowest at each wavevector.", "The phonons' mesh has 1,815 wavevectors, and a listed mode's share of the heat is that of all its equivalent wavevectors together. The modes nearest Γ also stand for the longer waves that the mesh misses, so their shares, and those of the lowest frequencies, depend on the mesh.", "Tunnelling between branches is in the conductivity, and is left out of the shares of the heat and of the medians.", "The grains' walls are taken to scatter every phonon. The values by axis within one grain have the bulk crystal's tunnelling.", "Wavevectors q are in the reciprocal axes of the conventional cell.", "The remaining notes are on the crystal's structure and ground state.", "The gap in r²SCAN+rVV10 is typically 20 to 30% too narrow, by our tests."], "structure": {"cell": {"a": 4.395, "b": 5.847, "c": 6.075, "alpha": 66.33, "beta": 78.28, "gamma": 89.91}, "sites": [["Si", "2i", 0.0006, 0.2602, 0.4987], ["As", "2i", 0.4016, 0.0789, 0.3075], ["S", "2i", 0.1311, 0.3933, 0.7529]], "relaxed_in": "r²SCAN+rVV10", "starting_structure": "a calculated one from the Alexandria database"}, "values": {"conductivity_W_per_m_K": 9.4, "conductivity_by_axis_W_per_m_K": {"a": 7.4, "b": 20, "c": 4.5}, "principal_conductivities_W_per_m_K": [1.4, 7.4, 20], "isotopically_pure_conductivity_W_per_m_K": 9.5, "conductivity_in_100_nm_grains_W_per_m_K": 5.3, "conductivity_by_axis_within_one_100_nm_grain_W_per_m_K": {"a": 4.6, "b": 10, "c": 2.5}, "frequency_below_which_heat_is_carried_in_100_nm_grains_cm-1": {"50%": 67, "90%": 185}, "percent_of_heat_by_the_lowest_three_branches_in_100_nm_grains": 67, "lattice_thermal_diffusivity_mm2_per_s": 6.2, "isochoric_heat_capacity_MJ_per_m3_K": 1.53, "heat_carriers": {"median_free_path_nm": 62, "median_speed_km_per_s": 3.0, "median_lifetime_ps": 18, "percent_of_heat_capacity_that_carries_half_the_heat": 1.5}, "heat_carriers_along_the_best_direction": {"median_speed_km_per_s": 3.6, "median_lifetime_ps": 18, "percent_of_heat_capacity_that_carries_half_the_heat": 0.74}, "heat_carriers_along_the_worst_direction": {"median_speed_km_per_s": 1.1, "median_lifetime_ps": 20, "percent_of_heat_capacity_that_carries_half_the_heat": 0.64}, "frequency_below_which_heat_is_carried_cm-1": {"50%": 52, "90%": 147}, "percent_of_heat_by_frequency_cm-1": {"0 to 20": 7, "20 to 40": 30, "40 to 60": 17, "60 to 80": 18, "80 to 100": 8, "100 to 120": 6, "120 to 140": 2, "140 to 160": 3, "160 to 180": 1, "180 to 200": 2, "over 200": 5}, "percent_of_heat_by_branch": {"1": 16, "2": 20, "3": 42, "4": 9, "5": 1, "6": 3, "7 to 18": 9}, "modes_that_carry_the_most_heat": [{"branch": 3, "at": "q = (0, 1/11, 0)", "equivalent_wavevectors": 2, "frequency_cm-1": 32, "speed_km_per_s": 6.3, "lifetime_ps": 150, "percent_of_heat": 4.2}, {"branch": 3, "at": "q = (0, 1/11, 1/11)", "equivalent_wavevectors": 2, "frequency_cm-1": 34, "speed_km_per_s": 6.2, "lifetime_ps": 120, "percent_of_heat": 3.3}, {"branch": 3, "at": "q = (0, 1/11, −1/11)", "equivalent_wavevectors": 2, "frequency_cm-1": 32, "speed_km_per_s": 6.1, "lifetime_ps": 98, "percent_of_heat": 1.9}, {"branch": 3, "at": "q = (1/15, −1/11, 0)", "equivalent_wavevectors": 2, "frequency_cm-1": 39, "speed_km_per_s": 5.5, "lifetime_ps": 60, "percent_of_heat": 1.1}, {"branch": 2, "at": "q = (1/15, 0, 0)", "equivalent_wavevectors": 2, "frequency_cm-1": 17, "speed_km_per_s": 3.3, "lifetime_ps": 160, "percent_of_heat": 1.1}, {"branch": 3, "at": "q = (0, 1/11, 2/11)", "equivalent_wavevectors": 2, "frequency_cm-1": 35, "speed_km_per_s": 6.0, "lifetime_ps": 62, "percent_of_heat": 1.1}, {"branch": 3, "at": "q = (1/15, 1/11, 1/11)", "equivalent_wavevectors": 2, "frequency_cm-1": 39, "speed_km_per_s": 5.6, "lifetime_ps": 56, "percent_of_heat": 1.1}, {"branch": 3, "at": "q = (1/15, 1/11, 0)", "equivalent_wavevectors": 2, "frequency_cm-1": 38, "speed_km_per_s": 5.5, "lifetime_ps": 56, "percent_of_heat": 0.9}], "heat_capacity_weighted_anharmonic_linewidth_percent_of_frequency": 0.88, "cubic_forces_at_classical_thermal_displacements_percent_of_harmonic": 15, "four_phonon_percent_of_heat_carrying_phonons_scattering": 11, "tunnelling_percent_of_conductivity": 1}, "ground_state": {"method": "r²SCAN+rVV10", "program": "dft", "energy_above_hull_meV_per_atom": 67, "magnetic_order": "none"}, "notes_on_the_results": {"notes": ["The direction of the lowest principal value lies 3° from the normal to a and b.", "The conductivity would be 15% higher without four-phonon scattering, and 9% lower in the relaxation-time approximation.", "Our own correction for the longest sound waves, which phono3py's mesh samples poorly, gives 9% of the conductivity.", "By the fitted force constants, the lowest optical mode at Γ is 115 cm⁻¹, with 74% of its kinetic energy on As and 20% on Si; and the lowest mode of the waves that double the cell, at q = (0, 0, 1/2), is 18 cm⁻¹, moving the atoms mostly along b, with 56% of its kinetic energy on As, 23% on S and 21% on Si. Under 40 cm⁻¹ the fit can be off by tens of cm⁻¹, and can hide a weak instability.", "A separate calculation of its harmonic spectrum, by frozen waves, found no imaginary mode at its own wavevectors."]}, "run_times": {"this_property": ["Drawing of randomly displaced supercells: 1 s on 4 vCPUs (Intel Xeon).", "r²SCAN+rVV10 single point, 102 runs: from 7 s (30 atoms, 9 k-points) to 21 s (30 atoms, 32 k-points) on 16 vCPUs (AMD EPYC), summing to 17 min.", "r²SCAN+rVV10 single point, 146 runs: from 11 s (18 atoms, 18 k-points) to 24 s (24 atoms, 12 k-points) on 4 vCPUs (AMD EPYC), summing to 42 min.", "r²SCAN DFPT permittivity and Born charges with their ground state (6 atoms, 112 k-points, further k-points of its own for the field's response): 28 s on 16 vCPUs (AMD EPYC).", "phono3py and FourPhonon, phonon Boltzmann transport with three-phonon scattering and randomly sampled four-phonon processes, after a fit of force constants to given forces (6 atoms, 1,815 three-phonon q-points): 7.9 min on 16 vCPUs (Intel Xeon).", "Together these used 9.6 vCPU-hours."]}}